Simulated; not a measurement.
{"reaction": "BiH2(vinyl) → BiH2 + vinyl", "what": "Loss of vinyl from dihydrido(vinyl)bismuth as a radical, in the gas", "ligands": {"vinyl": "vinyl"}, "about": "Each species is calculated as one uncharged molecule in vacuum, in its lowest form found, whatever its form in a real solid, liquid or vapour. Molecules are chosen to fill series, and some have never been made.", "series": ["Loss of vinyl from MH2(vinyl) as a radical, in the gas", "Loss of X from BiH2X as a radical, in the gas", "Loss of vinyl from Bi(vinyl)Z2 as a radical, in the gas"], "method": {"program": "The DFT code, in Gaussian basis sets, with all electrons and scalar relativity (X2C).", "structures": "Shapes, conformers and spins were searched with the learned potential OrbMol-v2. The lowest few of each spin were then relaxed in PBE0-D3(BJ), which also gave the harmonic vibrations. That used x2c-TZVPPall on C and H, and the energies' basis on other atoms.", "energies": "Single points on those structures, each with a search for lower electronic states, in x2c-TZVPPall (quadruple zeta from K on) with added diffuse functions, and with no counterpoise correction. Open shells are unrestricted, and so is a singlet where that lowers it. Each species has the spin that is lowest in ωB97M-V, which is the main method. ωB97M(2) is a double hybrid.", "CCSD(T)": "On restricted Hartree–Fock orbitals, in x2c-TZVPPall, plus MP2's change on going to x2c-QZVPPall with added diffuse functions. Hf to Hg instead have cc-pwCVTZ-PP and cc-pwCVQZ-PP, with core potentials. The valence is correlated, with any shells just under it, and the rest is frozen. It isn't extrapolated to a complete basis.", "thermal_terms": "An ideal gas at 1 bar, of rigid rotors with PBE0-D3(BJ)'s unscaled harmonic vibrations. The entropy of modes under about 100 cm⁻¹ is damped by Grimme's formula. Only one conformer counts, so entropies and free energies of floppy molecules are rough. All the methods share these terms, and the spin–orbit shift.", "charges_and_bond_orders": "Intrinsic charges and spin populations come from the DFT code's own form of intrinsic atomic orbitals, and bond orders are Wiberg–Mayer indices in similar orbitals.", "spin_orbit_coupling": "Its shift is that of self-consistent two-component PBE0, in a triple-zeta basis with spin–orbit core potentials on heavy atoms. A light degenerate radical has its first-order lowering instead, and a free F, Cl or Br atom has its hydride's shift plus that lowering (an atom's from the DFT code's built-in PBE atom)."}, "check_against_measurements": "This reaction counts as unchecked, as the check had too few cases like it. On 36 measured main-group bond enthalpies (nearly all to H, halogens or alkyls, and none of them to Ga or In), ωB97M-V is off by a mean of 10 kJ/mol (3.1%), and passes the marks that were set beforehand.", "check_of_the_search": "Of 139 random reactions that were searched again, with 2.5 times the effort and other random starts, 0 of 263 species and 2 of 32 saddles came out over 4 kJ/mol lower. The largest fall in a barrier was 41 kJ/mol (13%). The reaction enthalpies moved by a mean of 0.1 kJ/mol (0.04%). That leaves out 1 whose repeat hadn't ended.", "products_less_reactants": {"enthalpy_at_298_K_kJ_per_mol": {"ωB97M-V": 232.0, "PBE0-D3(BJ)": 229.6, "r²SCAN-D4": 213.3, "ωB97M(2)": 239.5, "CCSD(T)": 235.0}, "agreement": "The 5 values agree on its sign. They span 26 kJ/mol, or 11% of ωB97M-V's.", "its_parts_kJ_per_mol": {"ωB97M-V electronic energy": 254.9, "spin–orbit shift": -8.6, "PBE0-D3(BJ) zero-point energy": -18.9, "heating to 298 K": 4.7}, "PBE0-D3(BJ)_entropy_at_298_K_J_per_mol_K": 161, "ωB97M-V_Gibbs_energy_at_1_bar_kJ_per_mol": {"298 K": 184, "500 K": 151, "700 K": 118}, "D3(BJ)_dispersion's_part_of_PBE0's_value_kJ_per_mol": 7.5}, "the_broken_bond_in_PBE0-D3(BJ)": {"ligand": "vinyl", "distances_Å": {"Bi–C": 2.228}, "bond_order": 0.94, "relaxed_force_constant_N_per_m": 197, "ligand's_intrinsic_charge_e": -0.23, "ligand's_Bader_charge_e": -0.32, "electronic_energy_to_part_the_unrelaxed_fragments_kJ_per_mol": 266, "their_relaxation_afterwards_kJ_per_mol": {"the rest": 0, "the ligand": -14}}, "ceilings_on_the_rate": {"method": "A rough ceiling, as no path was searched: the equilibrium constant, times the rate at which the two products would rejoin if every collision of hard spheres 5 Å across did so, and at most kT/h. A barrier to rejoining, a change of spin or the need to line up makes the real rate lower, perhaps by powers of ten. It's the forward rate alone, in the high-pressure limit, so a small molecule at a reactor's pressure can be far slower, and a surface far faster. The rates aren't checked against measurements, and an error of 10 kJ/mol changes one 8-fold at 300 °C. The methods share their entropies, whose error can be tenfold too, and isn't in the spread.", "200 °C": {"log10_of_the_rate_per_s": {"ωB97M-V": -7.3, "PBE0-D3(BJ)": -7.0, "r²SCAN-D4": -5.2, "ωB97M(2)": -8.1, "CCSD(T)": -7.6}, "spread_across_methods_in_powers_of_ten": 2.9, "in_ωB97M-V": {"set_by": "the products' parting", "ΔH_kJ_per_mol": 232, "log10_of_the_prefactor_of_exp(−ΔH/RT)_per_s": 18.3}}, "300 °C": {"log10_of_the_rate_per_s": {"ωB97M-V": -2.8, "PBE0-D3(BJ)": -2.6, "r²SCAN-D4": -1.1, "ωB97M(2)": -3.5, "CCSD(T)": -3.1}, "spread_across_methods_in_powers_of_ten": 2.4, "in_ωB97M-V": {"set_by": "the products' parting", "ΔH_kJ_per_mol": 231, "log10_of_the_prefactor_of_exp(−ΔH/RT)_per_s": 18.2}}, "400 °C": {"log10_of_the_rate_per_s": {"ωB97M-V": 0.3, "PBE0-D3(BJ)": 0.5, "r²SCAN-D4": 1.7, "ωB97M(2)": -0.3, "CCSD(T)": 0.1}, "spread_across_methods_in_powers_of_ten": 2.0, "in_ωB97M-V": {"set_by": "the products' parting", "ΔH_kJ_per_mol": 230, "log10_of_the_prefactor_of_exp(−ΔH/RT)_per_s": 18.1}}}, "species": [{"species": "BiH2(vinyl)", "name": "dihydrido(vinyl)bismuth", "formula": "C2H5Bi", "spin": "singlet", "starts_relaxed": {"by the learned potential": 32, "by DFT, until clearly higher": 4}, "in_PBE0-D3(BJ)": {"bonds_to_the_centre": [{"ligand": "H", "count": 2, "distances_Å": {"Bi–H": 1.79}, "bond_order": 0.97, "relaxed_force_constant_N_per_m": 194, "ligand's_intrinsic_charge_e": -0.11}, {"ligand": "vinyl", "count": 1, "distances_Å": {"Bi–C": 2.228}, "bond_order": 0.94, "relaxed_force_constant_N_per_m": 197, "ligand's_intrinsic_charge_e": -0.23}], "angles_degrees": {"C–Bi–H": [93], "H–Bi–H": [90]}, "centre's_charge_e": {"intrinsic": 0.44, "Bader": 0.91}, "dipole_moment_D": 0.86, "highest_filled_level_eV": -7.34, "orbital_gap_eV": 6.83, "zero_point_energy_kJ_per_mol": 141.6, "entropy_at_298_K_J_per_mol_K": 315, "strongest_harmonic_infrared_bands_[cm⁻¹,km/mol]": [[596, 55], [772, 24], [981, 32], [1249, 38], [1814, 485]], "atoms_Å": "Bi 0.000 0.000 0.000; H -0.554 -1.127 1.275; H -0.133 1.358 1.159; C 3.041 -0.530 -0.495; C 2.152 -0.339 0.468; H 2.769 -0.534 -1.547; H 4.093 -0.695 -0.277; H 2.462 -0.342 1.508"}}, {"species": "BiH2", "name": "bismuth dihydride", "formula": "H2Bi", "spin": "doublet", "⟨S²⟩_in_ωB97M-V": 0.753, "starts_relaxed": {"by the learned potential": 8, "by DFT, until clearly higher": 3}, "in_PBE0-D3(BJ)": {"bonds_to_the_centre": [{"ligand": "H", "count": 2, "distances_Å": {"Bi–H": 1.788}, "bond_order": 0.99, "relaxed_force_constant_N_per_m": 197, "ligand's_intrinsic_charge_e": -0.09}], "angles_degrees": {"H–Bi–H": [90]}, "centre's_charge_e": {"intrinsic": 0.19, "Bader": 0.57}, "centre's_intrinsic_spin_population": 1.06, "dipole_moment_D": 0.89, "highest_filled_level_eV": -6.08, "orbital_gap_eV": 3.09, "zero_point_energy_kJ_per_mol": 26.5, "entropy_at_298_K_J_per_mol_K": 243, "strongest_harmonic_infrared_bands_[cm⁻¹,km/mol]": [[773, 23], [1827, 461]], "atoms_Å": "Bi 0.000 0.000 0.000; H -1.733 -0.134 -0.418; H 0.311 -1.560 -0.816"}}, {"species": "vinyl", "name": "vinyl radical", "formula": "C2H3", "smiles": "[CH]=C", "spin": "doublet", "⟨S²⟩_in_ωB97M-V": 0.762}], "run_times": ["search over shapes, conformers and spins, with the learned potential OrbMol-v2, 3 runs (3 to 8 atoms): 12 to 31 s each on 4 vCPUs (AMD EPYC).", "PBE0-D3(BJ) relaxations and vibrations, in the DFT code, 3 runs (3 to 8 atoms): 19 to 300 s each on 4 vCPUs (AMD EPYC).", "single points in four functionals, with PBE0's charges and bond orders, in the DFT code, 3 runs (3 to 8 atoms): 16 to 81 s each on 4 vCPUs (AMD EPYC).", "PBE0 single points without and with spin–orbit coupling, in the DFT code, 3 runs (3 to 8 atoms): 5 to 7 s each on 4 vCPUs (AMD EPYC).", "CCSD(T) in a triple-zeta basis, and MP2 in a quadruple-zeta one, in the DFT code (8 atoms): 21 s on 8 vCPUs (AMD EPYC).", "CCSD(T) in a triple-zeta basis, and MP2 in a quadruple-zeta one, in the DFT code, 2 runs (3 to 5 atoms): 8 s each on 4 vCPUs (AMD EPYC).", "PBE0-D3(BJ) single points of the two unrelaxed fragments, in the DFT code (3 atoms): 6 s on 4 vCPUs (AMD EPYC)."]}